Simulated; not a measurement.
{"formula": "CuC4N10H10Br2", "space_group": "P-1", "property": "effective masses", "method": {"name": "r²SCAN+rVV10 without spin–orbit coupling or phonons, as the bare bands' conductivity masses, averaged over each edge's carriers at 300 K", "program": "The DFT code and BoltzTraP2 26.3.1"}, "notes": ["A carrier's mass is the harmonic mean over directions.", "The distance to the next band is the least at one k-point, among the states within 0.1 eV of the edge.", "A density-of-states mass is that of one band with both spins which would hold as many carriers.", "The moments are held in their order, which a real crystal may have lost at 300 K. Another order, even of nearly the same energy, can halve or double a heavy mass.", "Values are capped at 50 mₑ. A heavier mass is only rough, and the interpolation's noise can make it far too light.", "Coordinates of k are in the reciprocal axes of the conventional cell.", "The remaining notes are on the crystal's structure and ground state.", "r²SCAN binds monovalent Cu in halides too weakly against divalent Cu and the metal, by 0.3 to 0.5 eV for each Cu atom in our tests against measurement. So it makes the real CuCl, CuBr and CuI unstable, and halides with less Cu too stable.", "Without a U, the gap in r²SCAN+rVV10 of a compound with moments on an open d shell can be several times too narrow.", "r²SCAN+rVV10 can choose the wrong magnetic order, or give one to a crystal that really has none."], "caution": "Some of these results are doubtful; see the notes after them.", "structure": {"cell": {"a": 5.136, "b": 6.376, "c": 9.022, "alpha": 99.41, "beta": 102.87, "gamma": 90.81}, "sites": [["Cu", "1a", 0, 0, 0], ["C", "2i", 0.3174, 0.7432, 0.53], ["C", "2i", 0.4702, 0.7917, 0.1806], ["N", "2i", 0.1582, 0.8883, 0.299], ["N", "2i", 0.2355, 0.8898, 0.1686], ["N", "2i", 0.3438, 0.7942, 0.3831], ["N", "2i", 0.3868, 0.2327, 0.9308], ["N", "2i", 0.4562, 0.2695, 0.6823], ["H", "2i", 0.2378, 0.5793, 0.5122], ["H", "2i", 0.18, 0.8513, 0.5742], ["H", "2i", 0.2525, 0.3484, 0.918], ["H", "2i", 0.5144, 0.7587, 0.6081], ["H", "2i", 0.4928, 0.7444, 0.9611], ["Br", "2i", 0.0124, 0.6622, 0.8225]], "relaxed_in": "r²SCAN+rVV10", "starting_structure": "a measured one from the Crystallography Open Database"}, "values": {"electron_mass_mₑ": 20, "electron_masses_by_direction_mₑ": {"at 7° from [1−10]": 11, "at 7° from c": 20, "at 20° from [110]": "over 50"}, "electron_density_of_states_mass_mₑ": 9.5, "effective_density_of_conduction_states_at_300_K_per_cm3": 7.4e+20, "conduction_bottom_at": "zone-boundary point k = (0, 0.5, 0)", "distance_to_the_next_conduction_band_of_its_spin_eV": 2.03, "distance_to_the_conduction_bottom_of_the_other_spin_eV": 2.08, "hole_mass_mₑ": 9.8, "hole_masses_by_direction_mₑ": {"at 2° from [1−10]": 3.9, "at 3° from c": 26, "at 19° from [110]": "over 50"}, "hole_density_of_states_mass_mₑ": 8.9, "effective_density_of_valence_states_at_300_K_per_cm3": 6.7e+20, "valence_top_at": "zone-boundary point k = (0, 0, 0.5)", "distance_to_the_next_valence_band_of_its_spin_eV": 0.21, "distance_to_the_valence_top_of_the_other_spin_eV": 0.11}, "ground_state": {"method": "r²SCAN+rVV10", "program": "dft", "energy_above_hull_meV_per_atom": 252, "magnetic_order": "ferromagnetic", "kind_of_order_is_decided_in_this_method": false}, "notes_on_the_results": {"notes": ["Electrons, whose edge lies at the zone-boundary point k = (0, 0.5, 0): 10.8 mₑ at 7° from [1−10], 19.9 at 7° from c and 220 at 20° from [110], with a harmonic mean of 20.3. Their density-of-states mass, that of one band with both spins which would hold as many carriers as all their valleys do, is 9.51 mₑ. At the edge's own wavevector, the next band of its spin lies 2.26 eV higher. Among the states within 0.1 eV of the edge, that vertical distance falls to about 2.03 eV. The other spin's edge lies about 2.08 eV higher.", "Holes, whose edge lies at the zone-boundary point k = (0, 0, 0.5): 3.88 mₑ at 2° from [1−10], 25.8 at 3° from c and 120 at 19° from [110], with a harmonic mean of 9.85. Their density-of-states mass, that of one band with both spins which would hold as many carriers as all their valleys do, is 8.91 mₑ. At the edge's own wavevector, the next band of its spin lies 0.42 eV lower. Among the states within 0.1 eV of the edge, that vertical distance falls to about 0.21 eV. The other spin's edge lies about 0.11 eV lower.", "The gap of these bands, 1.34 eV, is well under HSE06's, 3.01, but HSE06 can overstate the gaps of such compounds, so either may be the nearer.", "The remaining notes are on the crystal's structure and ground state.", "The magnetic order is undecided, since the lowest states are too close to rank with confidence.", "The gap depends on the order: in r²SCAN+rVV10 and on the same k-points, another state, with opposed spins and no net moment, has a gap that is 0.08 eV wider."], "on_the_method": {"known_error": "We have no test on magnets or on crystals of molecules or on bands as narrow as its electrons' and holes', whose masses depend strongly on the functional, and whose real carriers often hop as small polarons."}}, "run_times": {"this_property": ["r²SCAN+rVV10 single point with band energies, 4 runs (27 atoms, 162 k-points, spin-polarised): from 30 s (bands at 100 k-points) to 63 s (bands at 302 k-points) on 16 vCPUs, summing to 3.1 min.", "BoltzTraP2, band interpolation and Boltzmann transport (27 atoms, 6 bands, 362 irreducible k-points): 4 s on 4 vCPUs (AMD EPYC).", "Together these used 50 vCPU-minutes."]}}